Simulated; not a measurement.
{"formula": "HfH2", "space_group": "I4/mmm", "property": "dilute substitutional solute", "of": {"solute": "Cu"}, "method": {"name": "r²SCAN supercell, relaxed in a fixed cell and corrected for its strain", "program": "dft", "known_error": "In pure non-magnetic metals, plain r²SCAN missed 22 measured heats of solution by 0.13 eV on average and up to 0.5, 32 changes of volume by 0.6 Å³ and up to 3.8, with transition metals' the worst, and 18 bindings with a vacancy by 0.07 eV and up to 0.2, and all three heats at saturation were 0.3 to 0.7 eV too high; no compound was checked."}, "notes": ["One atom of Cu took the place of one of Hf or H in a supercell of 81 atoms that repeats every 9.8 Å, and the atoms were relaxed in the fixed cell. Each of two unlike sites was calculated.", "The values leave out spin–orbit coupling."], "caution": "Some of these results are doubtful; see the notes after them.", "values": {"replaces": "Hf", "heat_of_solution_from_its_element_eV": 2.16, "chemical_potential_of_the_replaced_atom_for_that_heat_from_its_element_eV": -0.38, "heat_of_solution_at_saturation_eV": 2.27, "change_of_volume_Å3_per_solute_atom": -3.5}, "structure": {"cell": {"a": 3.465, "c": 4.308}, "sites": [["Hf", "2a", 0, 0, 0], ["H", "4d", 0, 0.5, 0.25]], "relaxed_in": "r²SCAN", "starting_structure": "a measured one from the Crystallography Open Database"}, "ground_state": {"method": "r²SCAN", "program": "dft", "energy_above_hull_meV_per_atom": 0, "magnetic_order": "none"}, "notes_on_the_results": {"notes": ["Its heat of solution on Hf is 2.16 eV, counted from fcc Cu (space group Fm-3m). By these energies the host can't form from its gas at 1000 K and 1 bar, so that is in the growth that needs the least of it, with a chemical potential, counted from the element at 0 K, of −0.38 eV for Hf, in equilibrium with solid Hf₂H₃ (structure by analogy). The heat would be 3.43 eV on H. At saturation the heat on Hf is 2.27 eV, with chemical potentials, counted from the elements at 0 K, of −0.11 eV for Cu and −0.38 eV for Hf, in equilibrium with solid Hf₂Cu₇ (structure by analogy) and solid Hf₂H₃ (structure by analogy). That heat depends on how stable solid Hf₂Cu₇ and solid Hf₂H₃ really are, for which only a predicted structure was used. The higher the heat at saturation, the less dissolves.", "With the Cu on Hf, relaxing moves the nearest atoms: 8 H by 0.01 Å inwards. The Cu stays on the site, and as nearest neighbours has 8 H at 2.03 Å. By the cell's stress and the host's bulk modulus, each atom of Cu would shrink the crystal by 3.5 Å³, or 40% of a mean atom's volume. The Cu has next to no moment.", "On H the Cu would change the volume by +14.4 Å³, ends 1.76 Å off the site, and has 7 H at 1.98 to 2.37 Å and 1 Hf at 2.36 Å.", "No site between the atoms was calculated. Each cell was relaxed again after the Cu had been pushed 0.3 Å off its place, so that no symmetry could hold it. That lowered the cell's energy by 1.50 eV for the lone Cu on H, and the results above are for that form. A lower form may still have been missed. Zero-point motion and the entropy of vibrations are left out."]}, "run_times": {"this_property": ["Choice of a supercell: 3 s on 16 vCPUs (AMD EPYC).", "r²SCAN single point, 3 runs (3 atoms, 5,184 k-points): 10 to 12 s each on 4 vCPUs (Intel Xeon), summing to 33 s.", "r²SCAN single point, 6 runs (81 atoms): from 34 s (3×3×3 k-mesh, spin-polarised) to 6.7 min (192 k-points) on 16 vCPUs, summing to 13 min.", "r²SCAN relaxation in a fixed cell, 7 runs (81 atoms, 3×3×3 k-mesh): from 15 s (3 steps) to 2.6 min (11 steps) on 16 vCPUs, summing to 7.4 min.", "Together these used 5.4 vCPU-hours.", "Its runs, timed or not, include those on the perfect crystal, but not any shared ones behind its elements' energies and its competing phases."]}}